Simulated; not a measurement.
{"formula": "Cu10ZnAl6", "space_group": "P-31m", "property": "plasma frequency and Fermi velocity", "method": {"name": "r²SCAN", "program": "The DFT code and BoltzTraP2 26.3.1", "known_error": "In our tests on 28 metals, its plasma frequencies missed the measured ones by 13% in the median and were mostly too high, most of all in the magnets Fe and FeSn, at 1.7 and 2.6 times the measured."}, "notes": ["BoltzTraP2 interpolated the bands from 1963 irreducible k-points. The sums over the Fermi surface are at 300 K, without spin–orbit coupling. The plasma frequency is Drude's, unscreened. All electrons are taken to have one mean free path λ, which isn't calculated. Correlations that make electrons heavier are left out."], "structure": {"cell": {"a": 7.102, "c": 5.042}, "sites": [["Cu", "2c", "1/3", "2/3", 0], ["Cu", "2d", "1/3", "2/3", 0.5], ["Cu", "6k", 0.3052, 0, 0.3344], ["Zn", "1a", 0, 0, 0], ["Al", "6k", 0.351, 0, 0.8199]], "relaxed_in": "r²SCAN", "starting_structure": "a calculated one from the Alexandria database"}, "values": {"plasma_frequency_eV": 5.58, "rms_fermi_velocity_1e5_m_per_s": 8.85, "resistivity_times_mean_free_path_1e-16_ohm_m2": 15.3, "lowest_plasma_frequency_eV": 5.3, "highest_plasma_frequency_eV": 6.1, "resistivity_times_mean_free_path_along_best_axis_1e-16_ohm_m2": 13.4, "resistivity_times_mean_free_path_along_worst_axis_1e-16_ohm_m2": 16.4}, "ground_state": {"method": "r²SCAN", "program": "dft", "energy_above_hull_meV_per_atom": 73, "magnetic_order": "none"}, "notes_on_the_results": {"notes": ["The plasma frequency is 5.30 eV in the ab plane and 6.10 along c, with a root mean square of 5.58. On their own k-mesh, these sums have 0.20 states per eV and atom at the Fermi level.", "The resistivity times λ is 16.4 × 10⁻¹⁶ Ω m² in the ab plane and 13.4 along c, with a harmonic mean of 15.3."]}, "run_times": {"this_property": ["r²SCAN single point with band energies, 10 runs (17 atoms, 288 k-points): from 13 s (bands at 44 k-points) to 63 s (bands at 654 k-points) on 16 vCPUs (Intel Xeon), summing to 6.5 min.", "BoltzTraP2, band interpolation and Boltzmann transport, 4 runs (17 atoms, 5 bands): from 10 s (44 irreducible k-points) to 35 s (1,963 irreducible k-points) on 4 vCPUs (AMD EPYC), summing to 76 s.", "Together these used 1.8 vCPU-hours."]}}